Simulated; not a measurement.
{"formula": "Co12Ge4C", "space_group": "P4/mmm", "property": "magnetic ground state among collinear orders", "method": {"name": "r²SCAN", "program": "dft", "known_error": "On metals of V to Ni other than oxides and halides in our tests, it told rightly whether a magnet has a net moment or is an antiferromagnet in 82 of 96, made strong magnets' net moments 14% too large on average, and gave moments to 13 of 22 that have no magnetic order. Its competing phases and elements may have used any of our builds. Put on one zero, their energies agreed within 0.13 meV per atom in nine of ten, but about one magnetic run in fifty ended in another state."}, "notes": ["The moments are spins alone, and a site's is that within a sphere whose radius is about 0.4 of its atom's shortest bond.", "A label such as Co1 counts that element's sites, in the structure's order.", "Moments that are too large can reverse the polarisation's sign, as they do in iron.", "r²SCAN puts the magnetic metals Cr, Fe and Co too low in energy beside many of their compounds, so one that has been made can seem unstable, most of all where that element is among its competing phases.", "In our tests r²SCAN made most magnetic metals' net moments too large, a few by over half. A weak moment can be several times too large, and even a large one may not be real."], "caution": "Some of these results are doubtful; see the notes after them.", "values": {"magnetic_order": "ferrimagnetic", "kind_of_order_is_decided_in_this_method": false, "net_moment_μB_per_formula_unit": 14.35, "magnetisation_T": 0.88, "site_moments_μB": {"Co1": 1.5, "Co2": -0.7, "Co3": 1.45, "Co4": 2.11, "Co5": 1.55, "C": -0.05}, "spin_polarisation_at_fermi_level_percent": -41, "list_of_orders": [{"order": "parallel spins on Co1, Co3, Co4 and Co5 with Co2 opposed", "energy_meV_per_magnetic_atom": -1.7}, {"order": "parallel spins", "energy_meV_per_magnetic_atom": 0}, {"order": "spins opposed in 1/4 of the Co3–Co5 pairs at 2.44 Å, 1/4 of the Co4–Co5 pairs at 2.45 Å and 1/4 of the Co2–Co3 pairs at 2.67 Å", "energy_meV_per_magnetic_atom": 74}]}, "structure": {"cell": {"a": 3.865, "c": 12.693}, "sites": [["Co", "2e", 0, 0.5, 0.5], ["Co", "2f", 0, 0.5, 0], ["Co", "2g", 0, 0, 0.1444], ["Co", "2g", 0, 0, 0.3809], ["Co", "4i", 0, 0.5, 0.2634], ["Ge", "2h", 0.5, 0.5, 0.1369], ["Ge", "2h", 0.5, 0.5, 0.381], ["C", "1a", 0, 0, 0]], "relaxed_in": "r²SCAN", "starting_structure": "a calculated one from the Alexandria database"}, "ground_state": {"method": "r²SCAN", "program": "dft", "energy_above_hull_meV_per_atom": 132}, "notes_on_the_results": {"notes": ["By their coarse meshes of k-points, the list's energies can be several meV off.", "The polarisation is averaged over about 0.1 eV, and is negative since it favours the minority spin.", "The magnetic order is undecided, since the lowest states are too close to rank with confidence. One of them has a net moment of 17.9 μB per formula unit, and the values are for another. Spins are parallel out to 2.45 Å, and opposed in all of the Co2–Co3 pairs at 2.66 Å and in none of the Co1–Co1 pairs at 2.73 Å.", "This is the lowest state found from 40 collinear starts. The list's distances and energies, per Co, are from rougher runs with fewer k-points, on the structure relaxed from parallel spins. With the two compared states relaxed and with the full k-points, the best other state whose large spins aren't parallel (spins opposed in 1/4 of the Co3–Co5 pairs at 2.44 Å, 1/4 of Co4–Co5 at 2.45 Å and 3/4 of Co2–Co3 at 2.67 Å) lies 51 meV per Co higher. The list leaves out further states, from +91 up.", "The best other state has relaxed into a structure that differs from the ground state's by a strain of up to 5.2% and shifts of up to 0.30 Å. A start with parallel spins that is relaxed from there reaches no clearly lower form."]}}